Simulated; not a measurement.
{"formula": "SrTcO3", "space_group": "Pnma", "property": "a calculation that gave no result", "of": {"calculation": "magnetocrystalline anisotropy", "settings": {"functional": "r2SCAN", "self-consistent": false}}, "method": {"name": "magnetocrystalline anisotropy, for the crystal as relaxed in r²SCAN", "program": "dft"}, "notes": ["The remaining notes are on the crystal's structure and ground state.", "r²SCAN can choose the wrong magnetic order, or give one to a crystal that really has none."], "caution": "The crystal's structure or ground state is in some doubt; see the notes after the results.", "structure": {"cell": {"a": 5.58, "b": 7.903, "c": 5.611}, "sites": [["Sr", "4c", 0.0148, 0.25, 0.4976], ["Tc", "4a", 0, 0, 0], ["O", "4c", 0.4962, 0.25, 0.5498], ["O", "8d", 0.2283, 0.5258, 0.7284]], "relaxed_in": "r²SCAN", "starting_structure": "a calculated one from the Materials Project"}, "ground_state": {"method": "r²SCAN", "program": "dft", "energy_above_hull_meV_per_atom": 0, "magnetic_order": "antiferromagnetic"}, "notes_on_the_results": {"notes": ["The anisotropy is not settled, since the spins' response to spin–orbit coupling could not be solved in second variation. Self-consistent runs, which don't need that response, weren't made.", "The remaining notes are on the crystal's structure and ground state.", "Without a U, the gap in r²SCAN of a compound with moments on an open d shell can be several times too narrow."]}, "run_times": {"this_calculation": ["r²SCAN single point with force-theorem magnetic anisotropy, stopped by an error (20 atoms, 32 k-points, spin-polarised): 28 s on 16 vCPUs (AMD EPYC).", "r²SCAN single point (20 atoms, 32 k-points, spin-polarised): 31 s on 4 vCPUs (AMD EPYC).", "pymatgen, Ewald sums of magnetic dipoles: 1 s on 4 vCPUs (AMD EPYC).", "Together these used 9.6 vCPU-minutes."]}}